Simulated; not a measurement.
{"material": "amorphous Si₆₄C₁₇N₁₁O₈ at 2.235 g/cm³", "nominal_atomic_percent": {"C": 17.0, "N": 11.0, "O": 8.0, "Si": 64.0}, "how_its_cells_were_made": "Learned potentials (NEPs) cooled 6 melts of about 100 atoms (starting temperature 3200 to 3800 K) at 7.1 to 30 K/ps, at the stated density. Of several coolings of each, the amorphous one of lowest energy was annealed by the learned potential PET-MAD. The amorphous ones were 6 from the NEP fitted to PBEsol. VASP, in r²SCAN+rVV10 without spin, then relaxed each glass's atoms at 0 K. Springs hindered gas molecules from forming while it was hot, and O from bonding to C or H. The density is an input. So fast a quench leaves far more dangling bonds than a real film has, and the composition may really crystallise or unmix.", "cell": "Number 3 of 6. One cell's values scatter about the glass's.", "atoms_in_the_cell": {"C": 17, "N": 10, "O": 8, "Si": 63}, "structure": {"method": "A learned potential's quench, last relaxed in r²SCAN+rVV10 by our DFT code.", "cubic_cell_side_angstrom": 11.853, "positions_angstrom": {"C": [[5.94, 11.69, 1.78], [7.62, 6.39, 2.15], [0.9, 8.25, 9.5], [5.4, 8.53, 1.15], [2.16, 0.98, 11.77], [2.56, 4.02, 0.8], [5.05, 6.69, 3.63], [3.05, 6.05, 10.56], [10.97, 4.54, 6.94], [5.0, 8.17, 6.26], [3.25, 3.01, 9.78], [2.11, 4.38, 5.87], [0.47, 2.1, 4.87], [4.16, 11.08, 9.93], [4.16, 5.47, 8.02], [2.56, 7.79, 2.25], [4.25, 2.54, 7.34]], "N": [[4.73, 2.52, 0.55], [2.11, 7.19, 6.91], [1.16, 2.18, 7.56], [7.75, 7.79, 4.72], [3.76, 8.31, 8.83], [8.05, 9.29, 2.07], [4.71, 3.88, 3.01], [5.16, 5.53, 0.78], [5.91, 9.5, 3.79], [7.08, 4.59, 4.46]], "O": [[10.92, 0.44, 6.96], [0.42, 5.51, 10.88], [1.41, 4.73, 8.52], [3.03, 8.55, 11.39], [8.11, 3.56, 2.13], [3.22, 10.45, 1.01], [1.38, 11.58, 6.07], [4.89, 4.45, 5.58]], "Si": [[8.58, 6.01, 0.53], [1.22, 6.65, 1.9], [1.9, 3.12, 4.41], [3.82, 7.25, 7.45], [8.73, 9.38, 0.47], [8.18, 7.57, 10.6], [6.17, 9.45, 7.11], [3.71, 4.26, 6.74], [3.57, 9.24, 5.41], [4.4, 4.05, 1.33], [7.55, 3.98, 6.07], [10.65, 6.94, 2.33], [10.3, 7.74, 0.07], [9.13, 3.58, 0.79], [5.32, 10.68, 4.95], [0.49, 1.07, 6.34], [0.95, 10.24, 10.06], [10.5, 7.77, 6.85], [2.69, 1.86, 8.32], [2.07, 10.29, 6.84], [5.9, 1.17, 0.41], [5.47, 2.6, 5.94], [8.45, 7.84, 3.07], [7.9, 0.48, 9.41], [2.64, 7.76, 10.04], [3.21, 7.41, 3.87], [5.78, 5.05, 9.0], [8.1, 1.72, 11.52], [0.85, 3.88, 7.21], [0.93, 8.36, 7.57], [2.71, 11.4, 8.76], [5.01, 2.74, 9.1], [5.97, 7.95, 4.62], [7.75, 5.78, 7.72], [10.83, 2.68, 4.09], [1.81, 5.54, 11.82], [3.49, 8.81, 1.09], [8.13, 4.87, 3.16], [11.54, 6.79, 10.11], [11.2, 5.94, 5.59], [9.76, 3.14, 6.36], [5.77, 6.78, 1.87], [4.21, 2.41, 3.87], [11.29, 2.87, 1.57], [9.06, 11.44, 11.25], [5.44, 4.98, 4.1], [2.78, 11.13, 11.42], [1.35, 4.16, 2.28], [8.12, 7.97, 6.46], [1.76, 6.21, 5.46], [4.99, 9.47, 9.34], [5.22, 0.45, 3.26], [10.19, 5.85, 8.21], [6.34, 9.86, 2.15], [11.09, 0.04, 10.23], [2.87, 4.78, 9.26], [0.42, 1.3, 11.83], [9.97, 1.21, 8.1], [5.94, 8.25, 11.19], [3.1, 2.52, 11.62], [5.55, 0.57, 10.01], [10.37, 5.03, 3.66], [4.93, 6.09, 10.98]]}}, "density": {"method": "It's an input.", "g_per_cm3": 2.23}, "pressure": {"method": "The static pressure at that density, in r²SCAN+rVV10 by our DFT code.", "known_error": "It was within 1.5 GPa of VASP's in 19 films. It depends on the quench, and isn't a prediction of a deposited film's stress.", "gpa": -3.3}, "thermal_conductivity": {"method": "Calculated by the harmonic theory of Allen and Feldman, in r²SCAN+rVV10 without spin, by our plane-wave PAW DFT code. That relaxed the cell's atoms again at its volume, to 0.003 eV/Å, and found its force constants by perturbation theory, at 500 eV and the k-point (¼, ¼, ¼). They were interpolated to 4×4×4 wavevectors, with the long-ranged forces of the Born charges. A mode's diffusivity sums its couplings to the others by the heat flux, and we gave that sum's delta function a Gaussian's standard deviation of 1.3 meV, which is four spacings of the lower half of the modes. The modes have Bose–Einstein statistics, and the structure is frozen at every temperature. Anharmonicity, the long free paths of sound waves, any electrons' heat and a film's interfaces are left out.", "known_error": "It failed its check, and can read far too low. For 17 films of silicon nitride, silicon and carbon at room temperature, it gave a median 0.7 of the measured value, and 0.4 to 1.0 for eight in ten. It told them apart no better than one constant does. Hydrogenated silicon came out at a third of the measured value, and a bulk diamond-like carbon at under a tenth. Three carbon films read 0.8 to 1.5 at room temperature, and 0.4 to 0.9 at 100 K.", "cautions": ["Some of these results are doubtful; see the notes after them."], "at_300_k_w_per_m_k": 0.727, "along_x_y_and_z_at_300_k_w_per_m_k": [0.678, 0.718, 0.785], "by_temperature_w_per_m_k": {"100 K": 0.367, "150 K": 0.524, "200 K": 0.623, "250 K": 0.685, "300 K": 0.727, "400 K": 0.776, "500 K": 0.802, "600 K": 0.817}, "notes_on_the_results": {"cautions": ["In this cell, halving or doubling the Gaussian changes the value at 100 K by 13%."]}}, "dielectric_response": {"method": "Perturbation theory in r²SCAN+rVV10 by our DFT code, on a shifted 2×2×2 mesh, with the ions' part from the harmonic modes at Γ. One soft mode can dominate that part in a cell.", "known_error": "These weren't checked against measurements, and defect levels in a quenched cell's gap can inflate them. In 16 cells the electronic constant was a median 7% above that of a method in VASP, and the static one 11%.", "electronic_dielectric_constant": 9.43, "static_dielectric_constant": 12.6, "mean_born_charges_e": {"C": -2.84, "N": -3.11, "O": -2.53, "Si": 1.58}}, "notes_on_the_results": {"remarks": ["The cells that count have small voids, as 3% of their volume lies over 2.5 Å from any atom."]}, "run_times": ["r²SCAN+rVV10 relaxation, perturbation theory with a field and Allen–Feldman sums in our DFT code (98 atoms): 963 s on 16 vCPUs (AMD EPYC)."]}